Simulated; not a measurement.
{"formula": "MgMn3I8", "space_group": "R-3m", "property": "band gap", "method": {"name": "HSE06, without phonons or spin–orbit coupling, but for the values that name the coupling", "program": "dft", "known_error": "We have no test on such magnets, and in our tests on 44 magnetic insulators of 3d metals HSE06 missed the measured gap by 0.7 eV on average."}, "notes": ["Whether the gap is direct is judged in the zone of the magnetic cell, which is twice as large as the crystal's primitive cell and folds its bands.", "Excitations within a partly filled d shell can absorb light far below this gap.", "That is with the moments along c, and is only an estimate, since a magnet's band edges may be other states in the two methods.", "The remaining notes are on the crystal's structure and ground state.", "r²SCAN+U+rVV10 can choose the wrong magnetic order, or give one to a crystal that really has none."], "caution": "The crystal's structure or ground state is in some doubt; see the notes after the results.", "values": {"band_gap_eV": 3.39, "gap_type": "direct", "least_direct_gap_eV": 3.39, "band_gap_with_spin_orbit_eV": 3.11, "sizes_of_the_largest_moments_within_atomic_spheres_μB": {"Mn": 4.63}}, "structure": {"cell": {"a": 8.292, "c": 20.612}, "sites": [["Mg", "3a", 0, 0, 0], ["Mn", "9e", 0.5, 0, 0], ["I", "6c", 0, 0, 0.2525], ["I", "18h", 0.1666, 0.8334, 0.5857]], "relaxed_in": "r²SCAN+U+rVV10 (U = 1.7 eV on Mn)", "starting_structure": "a calculated one from the Alexandria database"}, "ground_state": {"method": "r²SCAN+U+rVV10", "program": "dft", "energy_above_hull_meV_per_atom": 0, "band_gap_eV": 2.95, "band_gap_with_spin_orbit_eV": 2.67, "magnetic_order": "antiferromagnetic"}, "notes_on_the_results": {"notes": ["The gap with spin–orbit coupling is HSE06's, less the 0.28 eV that the coupling takes from the gap in r²SCAN+U+rVV10 on this structure.", "The remaining notes are on the crystal's structure and ground state.", "The crystal's relaxation began in space group C2/m with 12 atoms in the primitive cell, and ended within 0.03 Å of the higher symmetry of space group R-3m.", "The ground state's band edges weren't searched for again with spin–orbit coupling, so its gap with that may be too wide."]}, "run_times": {"this_property": ["HSE06 single point with band energies (24 atoms, 15 k-points, bands at 5 k-points, spin-polarised): 2.0 min on 32 vCPUs (Intel Xeon).", "PBEsol+U single point (24 atoms, 3 k-points, spin-polarised): 9 s on 4 vCPUs (Intel Xeon).", "HSE06 single point (24 atoms, 15 k-points, spin-polarised): 51 s on 32 vCPUs (Intel Xeon).", "Together these used 91 vCPU-minutes."]}}